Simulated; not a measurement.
{"formula": "Rb2SrNpO4", "space_group": "P2/m", "property": "effective masses", "method": {"name": "r²SCAN without spin–orbit coupling or phonons, as the bare bands' conductivity masses, averaged over each edge's carriers at 300 K", "program": "The DFT code and BoltzTraP2 26.3.1"}, "notes": ["A carrier's mass is the harmonic mean over directions.", "The distance to the next band is the least at one k-point, among the states within 0.1 eV of the edge.", "A density-of-states mass is that of one band with both spins which would hold as many carriers.", "The moments are held in their order, which a real crystal may have lost at 300 K. Another order, even of nearly the same energy, can halve or double a heavy mass.", "Values are capped at 50 mₑ. A heavier mass is only rough, and the interpolation's noise can make it far too light.", "In reality an actinide's 5f bands are much changed by spin–orbit coupling and by correlation, which are left out, so the figures for any edge that is made of them are only a rough guide.", "Coordinates of k are in the reciprocal axes of the conventional cell.", "The remaining notes are on the crystal's structure and ground state.", "A partly filled 5f shell has several states in r²SCAN, and a calculation can end in one that is up to 0.1 eV per atom above the lowest, with another gap and another ranking of the magnetic orders.", "The ground state's moments on neptunium are the spins alone, without the orbital moments that spin–orbit coupling brings. The real moments on neptunium, and their order, may be quite different, or they may vanish.", "r²SCAN puts the filled 5f levels of neptunium too high and the empty ones too low, so the real gap may be much wider than r²SCAN's, as it was by 1.5 to 2 eV in our tests of three dioxides.", "With spin–orbit coupling a gap in r²SCAN is usually too narrow, so it needn't be nearer the real one than the gap without.", "r²SCAN can choose the wrong magnetic order, or give one to a crystal that really has none."], "caution": "Some of these results are doubtful; see the notes after them.", "values": {"electron_mass_mₑ": 15, "electron_masses_by_direction_mₑ": {"along b": 5.7, "at 4° from the normal to the bc plane": "over 50", "at 4° from c": "over 50"}, "electron_density_of_states_mass_mₑ": 16, "effective_density_of_conduction_states_at_300_K_per_cm3": 1.6e+21, "conduction_bottom_at": "zone-boundary point k = (0, 0.5, 0.5)", "distance_to_the_next_conduction_band_of_its_spin_eV": 0.07, "distance_to_the_conduction_bottom_of_the_other_spin_eV": 0.4, "hole_mass_mₑ": 10, "hole_masses_by_direction_mₑ": {"along b": 4.0, "at 11° from [10−1]": 34, "at 7° from [101]": "over 50"}, "hole_density_of_states_mass_mₑ": 5.8, "effective_density_of_valence_states_at_300_K_per_cm3": 3.5e+20, "valence_top_at": "zone-boundary point k = (0.5, 0.5, −0.5)", "distance_to_the_next_valence_band_of_its_spin_eV": 0.2, "distance_to_the_valence_top_of_the_other_spin_eV": 2.26}, "structure": {"cell": {"a": 6.329, "b": 3.637, "c": 6.836, "beta": 108.2}, "sites": [["Rb", "1a", 0, 0, 0], ["Rb", "1e", 0.5, 0.5, 0], ["Sr", "1f", 0, 0.5, 0.5], ["Np", "1g", 0.5, 0, 0.5], ["O", "2m", 0.2657, 0, 0.6775], ["O", "2n", 0.2938, 0.5, 0.3184]], "relaxed_in": "r²SCAN", "starting_structure": "a calculated one from the Alexandria database"}, "ground_state": {"method": "r²SCAN", "program": "dft", "energy_above_hull_meV_per_atom": 4, "magnetic_order": "ferromagnetic", "kind_of_order_is_decided_in_this_method": false}, "notes_on_the_results": {"notes": ["Electrons, whose edge lies at the zone-boundary point k = (0, 0.5, 0.5): 5.68 mₑ along b, 59 at 4° from the normal to the bc plane and 170 at 4° from c, with a harmonic mean of 15.1. Their density-of-states mass, that of one band with both spins which would hold as many carriers as all their valleys do, is 15.8 mₑ. At the edge's own wavevector, the next band of its spin lies 0.20 eV higher. Among the states within 0.1 eV of the edge, that vertical distance falls to about 0.07 eV. The other spin's edge lies about 0.40 eV higher.", "Holes, whose edge lies at the zone-boundary point k = (0.5, 0.5, −0.5): 3.97 mₑ along b, 33.9 at 11° from [10−1] and 69 at 7° from [101], with a harmonic mean of 10.1. Their density-of-states mass, that of one band with both spins which would hold as many carriers as all their valleys do, is 5.82 mₑ. At the edge's own wavevector, the next band of its spin lies 0.36 eV lower. Among the states within 0.1 eV of the edge, that vertical distance falls to about 0.20 eV. The other spin's edge lies about 2.26 eV lower.", "HSE06 puts the conduction bottom at Γ, so the electrons' masses may differ from these.", "HSE06 puts the valence top at Γ, so the holes' masses may differ from these.", "The gap of these bands, 1.22 eV, is well under HSE06's, 3.10, so their edges may be other states than the real ones, or have other shapes.", "The remaining notes are on the crystal's structure and ground state.", "The magnetic order is undecided, since the lowest states are too close to rank with confidence."], "on_the_method": {"known_error": "We have no test on magnets or on bands as narrow as its electrons' and holes', whose masses depend strongly on the functional, and whose real carriers often hop as small polarons."}}, "run_times": {"this_property": ["r²SCAN single point with band energies, 6 runs (8 atoms, 288 k-points, spin-polarised): from 19 s (bands at 14 k-points) to 48 s (bands at 320 k-points) on 16 vCPUs (Intel Xeon), summing to 3.6 min.", "BoltzTraP2, band interpolation and Boltzmann transport (8 atoms, 8 bands, 370 irreducible k-points): 7 s on 4 vCPUs (AMD EPYC).", "Together these used 58 vCPU-minutes."]}}